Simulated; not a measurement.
{"material": "amorphous Zr₉₂Ba₈ oxide", "family": "amorphous high-κ oxides", "design": {"base": "Zr", "second": "Ba", "second_percent": 8, "third": null, "third_percent": 0, "fourth": null, "fourth_percent": 0, "nitrogen": 0}, "nominal_atomic_percent": {"Ba": 2.74, "O": 65.75, "Zr": 31.51}, "method": "One cell of this glass, which learned potentials quenched from the melt and DFT then relaxed. One cell's values scatter about the glass's. Springs kept the hot anions from pairing. So fast a quench leaves more disorder than a real glass has, and the composition may really crystallise or unmix. VASP then calculated the cells in r²SCAN+rVV10 at one k-point, without spin. A cell counts as relaxed if no force is over 0.15 eV/Å. A learned potential proposes how the ions follow a strain or a field, and directions in which it slides are pinned. That can leave one cell's modulus a fifth too high. The moduli are Voigt's averages, an upper bound. Neighbours are counted within 1.32 times the cation's usual distance to its three nearest anions, and their means are over the cations. The mean bond length averages each kind of bond's median. The formation energy is from the elements' crystals and molecules, whose runs had their own cutoff and k-meshes, with no correction. The electrons' responses are plain r²SCAN's. The spectrum is of independent electrons on a finer mesh, with the empty bands raised by HSE06's shift. Tauc's line is fitted where α is 30,000 to 200,000 per cm, and no gap is given where it ends well below the cells' lowest transitions. The index is at 633 nm, from ε∞ in a finite field, with that spectrum's dispersion.", "check_against_measurements": {"summary": "Against measurements on dense films and bulk glasses of oxides and oxynitrides, this method's mean error, and its root-mean-square error in a change, were: density 1% low and 5% (45 cases); Young's modulus 18% low and 21% (29 cases); index 1% high and 3% (34 cases); dielectric constant κ 3% low and 37% (76 cases); Tauc gap 13% low and 23% (31 cases, and 1 with no value). Over amorphous materials of all sorts, they were 1% high and 2% for 50 bond lengths, and 1% high and 13% for 53 coordination numbers. No formation energy or thermal conductivity was compared.", "properties": {"density": {"bar": "met", "least_change_taken_as_resolved": "12%"}, "Young's modulus": {"bar": "missed, with an error in a change of 21% (23% among films), against a bar of 11% and 64% for predicting no change", "least_change_taken_as_resolved": "26%"}, "refractive index": {"bar": "missed, with an error in a change of 4.1% among films, against a bar of 3.5% and 19% for predicting no change", "least_change_taken_as_resolved": "7%"}, "dielectric constant κ": {"bar": "missed, with an error in a change of 37% (45% among films), against a bar of 15% and 90% for predicting no change", "least_change_taken_as_resolved": "57%"}, "Tauc gap": {"bar": "missed, with an error in a change of 23%, against a bar of 9% and 39% for predicting no change", "least_change_taken_as_resolved": "26%"}, "mean bond length": {"bar": "missed, with an error in a change of 2.7% among films, against a bar of 2% and 22% for predicting no change", "least_change_taken_as_resolved": "4%"}, "mean coordination number": {"bar": "missed, with an error in a change of 13% (15% among films), against a bar of 10% and 69% for predicting no change", "least_change_taken_as_resolved": "17%"}}}, "known_limit": "In the comparison with measurements, five of nine films with much La or Zr had a calculated κ of 1.6 to 1.8 times the measured one, though two of LaLuO₃ had a third too little. So a rise in κ that comes from adding either may not be real.", "atoms_in_the_cell": {"Ba": 3, "O": 65, "Zr": 31}, "density_g_per_cm3": 5.515, "youngs_modulus_gpa": 106.98, "mean_coordination": 6.618, "mean_bond_length_angstrom": 2.217, "formation_energy_ev_per_atom": -3.639, "static_dielectric_constant": 22.365, "refractive_index": 2.154, "tauc_gap_ev": 5.121, "bulk_modulus_gpa": 101.632, "shear_modulus_gpa": 40.383, "electronic_dielectric_constant": 4.485, "hse06_gap_between_levels_at_gamma_ev": 4.795, "failures": [], "structure_from_the_learned_potential": {"cubic_cell_side_angstrom": 10.894, "positions_angstrom": {"Ba": [[3.505, 10.887, 6.69], [8.249, 7.92, 1.985], [8.806, 3.851, 6.033]], "O": [[3.122, 1.531, 10.702], [8.571, 0.799, 9.994], [8.072, 9.056, 9.011], [2.791, 4.614, 5.097], [7.6, 6.014, 6.271], [8.08, 10.69, 2.108], [7.733, 5.742, 3.48], [5.589, 0.139, 4.612], [3.274, 3.085, 7.937], [5.655, 4.246, 1.862], [1.299, 6.812, 10.448], [5.352, 4.666, 4.611], [7.977, 3.419, 9.195], [5.381, 4.196, 9.933], [3.923, 8.529, 1.444], [3.998, 6.928, 9.695], [6.713, 8.4, 6.639], [6.594, 6.692, 0.408], [6.597, 6.956, 8.672], [1.977, 1.434, 3.619], [4.486, 5.359, 7.258], [6.26, 2.81, 6.98], [8.204, 4.7, 0.596], [2.039, 6.085, 8.046], [3.825, 2.639, 2.252], [9.567, 9.419, 7.014], [7.738, 2.598, 3.852], [2.695, 0.025, 1.838], [2.026, 9.451, 10.625], [0.823, 10.17, 5.5], [4.398, 7.412, 5.161], [0.084, 4.594, 4.601], [9.95, 9.204, 0.178], [10.338, 6.567, 7.05], [5.719, 1.257, 9.91], [7.076, 2.308, 0.937], [5.945, 9.554, 10.727], [0.392, 8.515, 8.642], [9.437, 2.821, 1.88], [6.29, 10.732, 7.495], [1.737, 7.305, 4.942], [10.132, 7.777, 4.647], [1.897, 4.149, 9.87], [0.266, 0.512, 8.32], [1.327, 8.599, 2.663], [4.007, 9.603, 8.996], [3.221, 9.908, 4.106], [3.478, 5.083, 0.739], [0.355, 2.028, 10.586], [4.843, 6.559, 2.843], [8.733, 1.4, 7.219], [1.251, 1.978, 6.542], [6.907, 8.461, 4.075], [9.001, 6.163, 9.114], [10.546, 4.629, 10.675], [2.483, 8.398, 7.031], [10.45, 1.89, 4.665], [10.85, 3.748, 8.081], [10.769, 6.55, 1.774], [5.194, 0.571, 1.536], [8.828, 10.817, 4.832], [0.028, 0.456, 2.184], [1.415, 3.587, 2.205], [3.813, 2.136, 5.053], [2.309, 6.093, 2.759]], "Zr": [[4.133, 0.834, 3.369], [4.624, 3.544, 6.213], [0.674, 8.332, 0.761], [10.311, 0.629, 6.325], [1.319, 5.1, 0.897], [9.303, 2.969, 10.774], [5.068, 2.666, 0.523], [2.429, 8.145, 9.038], [7.237, 5.336, 9.846], [1.602, 1.728, 1.328], [0.356, 8.313, 6.395], [7.06, 10.016, 5.406], [0.101, 5.588, 8.864], [9.862, 10.005, 9.167], [6.399, 6.653, 4.814], [0.316, 6.388, 3.776], [7.587, 4.027, 2.432], [6.055, 8.961, 8.695], [3.95, 4.631, 3.039], [3.628, 4.864, 9.128], [1.213, 10.429, 3.526], [4.722, 6.776, 0.757], [7.077, 1.639, 8.359], [7.093, 0.271, 0.487], [1.326, 2.431, 8.674], [3.048, 6.404, 6.252], [8.384, 7.379, 7.529], [3.329, 7.945, 3.394], [9.063, 1.24, 3.18], [1.385, 2.986, 4.805], [3.915, 10.414, 0.149]]}}, "structure_relaxed_by_dft": {"cubic_cell_side_angstrom": 10.882, "positions_angstrom": {"Ba": [[3.514, 10.876, 6.672], [8.227, 7.904, 1.957], [8.803, 3.845, 6.035]], "O": [[3.118, 1.521, 10.676], [8.567, 0.8, 9.98], [8.062, 9.046, 9.002], [2.793, 4.612, 5.088], [7.598, 6.0, 6.262], [8.07, 10.669, 2.108], [7.733, 5.733, 3.47], [5.589, 0.133, 4.603], [3.277, 3.084, 7.926], [5.641, 4.204, 1.881], [1.318, 6.804, 10.454], [5.345, 4.67, 4.605], [7.973, 3.412, 9.168], [5.369, 4.189, 9.932], [3.912, 8.53, 1.444], [4.007, 6.925, 9.675], [6.709, 8.383, 6.626], [6.58, 6.678, 0.4], [6.586, 6.939, 8.653], [1.976, 1.421, 3.618], [4.485, 5.36, 7.254], [6.252, 2.808, 6.972], [8.183, 4.684, 0.586], [2.04, 6.075, 8.048], [3.778, 2.622, 2.209], [9.57, 9.426, 7.016], [7.731, 2.588, 3.861], [2.683, 0.016, 1.836], [2.019, 9.447, 10.613], [0.847, 10.169, 5.515], [4.39, 7.404, 5.147], [0.074, 4.612, 4.608], [9.934, 9.209, 0.172], [10.331, 6.558, 7.037], [5.713, 1.239, 9.899], [7.083, 2.293, 0.933], [5.94, 9.527, 10.723], [0.389, 8.491, 8.645], [9.426, 2.827, 1.886], [6.276, 10.711, 7.479], [1.725, 7.291, 4.944], [10.113, 7.808, 4.647], [1.895, 4.14, 9.877], [0.29, 0.519, 8.315], [1.314, 8.583, 2.67], [4.0, 9.598, 8.987], [3.217, 9.893, 4.1], [3.475, 5.074, 0.754], [0.36, 2.034, 10.594], [4.83, 6.542, 2.829], [8.723, 1.372, 7.21], [1.249, 2.007, 6.525], [6.906, 8.458, 4.066], [8.986, 6.147, 9.101], [10.532, 4.635, 10.678], [2.491, 8.388, 7.027], [10.437, 1.902, 4.65], [10.826, 3.746, 8.091], [10.741, 6.555, 1.765], [5.192, 0.572, 1.533], [8.849, 10.797, 4.818], [0.029, 0.454, 2.184], [1.413, 3.6, 2.259], [3.828, 2.147, 5.013], [2.29, 6.101, 2.75]], "Zr": [[4.128, 0.826, 3.36], [4.622, 3.549, 6.195], [0.668, 8.335, 0.763], [10.324, 0.641, 6.315], [1.309, 5.101, 0.913], [9.295, 2.963, 10.762], [5.063, 2.652, 0.52], [2.431, 8.139, 9.034], [7.225, 5.32, 9.822], [1.619, 1.731, 1.345], [0.359, 8.308, 6.395], [7.068, 10.01, 5.4], [0.098, 5.586, 8.862], [9.843, 10.013, 9.158], [6.395, 6.643, 4.802], [0.288, 6.405, 3.771], [7.58, 4.01, 2.43], [6.046, 8.933, 8.687], [3.922, 4.613, 3.021], [3.62, 4.857, 9.116], [1.209, 10.414, 3.532], [4.711, 6.781, 0.751], [7.069, 1.631, 8.344], [7.088, 0.257, 0.484], [1.332, 2.426, 8.667], [3.048, 6.406, 6.251], [8.376, 7.366, 7.515], [3.318, 7.932, 3.39], [9.058, 1.228, 3.173], [1.369, 3.007, 4.77], [3.907, 10.403, 0.141]]}}, "run_times": ["melt and quench on the learned potential PET-MAD-S 1.6 (with VASP's single points, to correct its pressure), 6 runs (99 to 102 atoms): 6,156 to 12,472 s each on 4 vCPUs (AMD EPYC).", "r²SCAN+rVV10 relaxation in VASP, 6 runs (99 to 102 atoms): 399 to 910 s each on 16 vCPUs (AMD EPYC).", "r²SCAN response to a field in VASP, 4 runs (99 to 102 atoms): 2,550 to 3,285 s each on 16 vCPUs (AMD EPYC).", "r²SCAN+rVV10 force constants in VASP, 4 runs (99 to 102 atoms): 492 to 794 s each on 16 vCPUs (AMD EPYC).", "r²SCAN+rVV10 elastic constants in VASP, 6 runs (99 to 102 atoms): 607 to 2,295 s each on 16 vCPUs (AMD EPYC, Intel Xeon).", "HSE06 levels in VASP, 4 runs (99 to 102 atoms): 149 to 433 s each on 16 vCPUs (AMD EPYC, Intel Xeon).", "r²SCAN optical spectrum in VASP, 4 runs (99 to 102 atoms): 1,072 to 1,407 s each on 16 vCPUs (AMD EPYC, Intel Xeon)."]}